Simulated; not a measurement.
{"formula": "BaPd6Ag6", "space_group": "Immm", "property": "plasma frequency and Fermi velocity", "method": {"name": "r²SCAN", "program": "The DFT code and BoltzTraP2 26.3.1", "known_error": "In our tests on 28 metals, its plasma frequencies missed the measured ones by 13% in the median and were mostly too high, most of all in the magnets Fe and FeSn, at 1.7 and 2.6 times the measured."}, "notes": ["BoltzTraP2 interpolated the bands from 991 irreducible k-points. The sums over the Fermi surface are at 300 K, without spin–orbit coupling. The plasma frequency is Drude's, unscreened. All electrons are taken to have one mean free path λ, which isn't calculated. Correlations that make electrons heavier are left out."], "values": {"plasma_frequency_eV": 4.11, "rms_fermi_velocity_1e5_m_per_s": 5.91, "resistivity_times_mean_free_path_1e-16_ohm_m2": 18.1, "lowest_plasma_frequency_eV": 3.68, "highest_plasma_frequency_eV": 4.44, "resistivity_times_mean_free_path_along_best_axis_1e-16_ohm_m2": 15.4, "resistivity_times_mean_free_path_along_worst_axis_1e-16_ohm_m2": 23.7}, "structure": {"cell": {"a": 5.377, "b": 9.372, "c": 9.382}, "sites": [["Ba", "2a", 0, 0, 0], ["Pd", "4j", 0.5, 0, 0.2292], ["Pd", "8k", 0.25, 0.25, 0.25], ["Ag", "4g", 0, 0.3549, 0], ["Ag", "4h", 0, 0.2791, 0.5], ["Ag", "4i", 0, 0, 0.351]], "relaxed_in": "r²SCAN", "starting_structure": "a calculated one from the Alexandria database"}, "ground_state": {"method": "r²SCAN", "program": "dft", "energy_above_hull_meV_per_atom": 18, "magnetic_order": "none"}, "notes_on_the_results": {"notes": ["The plasma frequency is 4.44 eV along a, 4.17 along b and 3.68 along c, with a root mean square of 4.11. On their own k-mesh, these sums have 0.34 states per eV and atom at the Fermi level.", "The resistivity times λ is 15.4 × 10⁻¹⁶ Ω m² along a, 17.1 along b and 23.7 along c, with a harmonic mean of 18.1."]}, "run_times": {"this_property": ["r²SCAN single point with band energies, 8 runs (13 atoms, 180 k-points): from 24 s (bands at 59 k-points) to 77 s (bands at 495 k-points) on 16 vCPUs (Intel Xeon), summing to 5.7 min.", "BoltzTraP2, band interpolation and Boltzmann transport, 4 runs (13 atoms, 6 bands): from 5 s (59 irreducible k-points) to 11 s (991 irreducible k-points) on 4 vCPUs, summing to 32 s.", "Together these used 94 vCPU-minutes."]}}